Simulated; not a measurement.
{"formula": "KCdAsF6", "space_group": "P312", "property": "relaxed structure and formation energy", "method": {"name": "r²SCAN", "program": "dft", "known_error": "On oxides and halides in our tests, it missed measured formation enthalpies by 0.07 eV per atom and volumes by 1% on average. Its competing phases and elements may have used any of our builds. Put on one zero, their energies agreed within 0.13 meV per atom in nine of ten, but about one magnetic run in fifty ended in another state."}, "notes": ["A learned potential took the relaxation's first steps, and DFT finished it. No distortion of lower symmetry was looked for, except any that an order of spins or orbitals brings, so the crystal may be unstable against one.", "The hull is built from a list of measured and predicted phases of these elements, in the same method. Most of those were relaxed by a learned potential and then loosely by DFT, which in a few left the potential's cell as it was.", "The formation energy is relative to bcc K, hcp Cd, black As (not its usual form) and F₂ molecules.", "Our list of phases has no other structure of this formula, so none was compared.", "The gap of a halide in r²SCAN is typically 25 to 35% too narrow, by our tests."], "structure": {"cell": {"a": 5.802, "c": 5.429}, "sites": [["K", "1a", 0, 0, 0], ["Cd", "1d", "1/3", "2/3", 0.5], ["As", "1f", "2/3", "1/3", 0.5], ["F", "6l", 0.3828, 0.0226, 0.7063]], "relaxed_in": "r²SCAN", "before_relaxation": {"source": "a calculated one from the Alexandria database", "space_group": "P312", "cell": {"a": 5.896, "c": 5.459}, "sites": [["K", "1a", 0, 0, 0], ["Cd", "1d", "1/3", "2/3", 0.5], ["As", "1f", "2/3", "1/3", 0.5], ["F", "6l", 0.3849, 0.0245, 0.707]]}}, "values": {"formation_energy_eV_per_atom": -2.393, "energy_above_hull_meV_per_atom": 152, "cohesive_energy_eV_per_atom": 3.51, "band_gap_eV": 4.62, "gap_is_direct": false, "least_direct_gap_eV": 4.64, "density_g_per_cm3": 3.57, "volume_Å3_per_atom": 17.58, "magnetic_order": "none", "dimensions_of_bonding": 3, "is_polar": false, "nearest_neighbours_Å": {"As–F": 2.06, "Cd–F": 2.24, "K–F": 2.68}, "neighbours": {"K": "6 F at 2.68 Å [KF₆ octahedron, angles 88 to 95°]", "Cd": "6 F at 2.24 Å [CdF₆ octahedron, angles 74 to 97°]", "As": "6 F at 2.06 Å [AsF₆ octahedron, angles 82 to 93°]", "F": "1 As at 2.06 Å, 1 Cd at 2.24 Å (As–F–Cd 102°) and 1 K at 2.68 Å"}, "lowest_mixture_of_other_formulas": [{"formula": "KAsF4", "space_group": "P2_1/c", "share_of_atoms": 0.667, "formation_energy_eV_per_atom": -2.57, "structure_is_by_analogy": true}, {"formula": "CdF2", "space_group": "Fm-3m", "share_of_atoms": 0.333, "formation_energy_eV_per_atom": -2.495, "structure_is_from": "the Materials Project"}], "energy_above_that_mixture_meV_per_atom": 152}, "notes_on_the_results": {"notes": ["Through its 6 F, Cd shares edges with 3 As. Through its 6 F, As shares edges with 3 Cd. That count leaves out K.", "No moments survive from a start with parallel spins.", "The band gap is indirect, from a point near k = (0.33, 0.31, 0.08) to M. The least direct gap lies at a point near k = (0.33, 0.31, 0.13). Here k is in the reciprocal axes of the conventional cell."]}, "run_times": {"relaxation_and_ground_state": ["The learned potential PET-MAD, first guess at the structure, which DFT may not use (9 atoms): 11 s on 4 vCPUs (AMD EPYC).", "r²SCAN single point, 2 runs (9 atoms): 9 s (80 k-points, spin-polarised) and 17 s (7×7×7 k-mesh) on 4 vCPUs (Intel Xeon).", "r²SCAN relaxation (9 atoms, 80 k-points, 4 steps): 9 s on 4 vCPUs (Intel Xeon).", "r²SCAN single point with band energies, 3 runs (9 atoms, 80 k-points): from 11 s (bands at 12 k-points) to 22 s (bands at 68 k-points) on 4 vCPUs (Intel Xeon), summing to 52 s.", "Together these used 6.5 vCPU-minutes."]}}